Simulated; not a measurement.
{"series": "Wet etching by HCl, with 3 further water molecules: Si(OH)₃ bound to another Si through O", "what_changes": "the group that leaves", "about": "These values are gathered from the members' own records, and the series may have further members that aren't given here. A pair of members is compared in the methods that have both. The methods disagree on it if two put it in opposite orders, each by more than any stated margin, and it's otherwise too close to tell if one is within that margin. Signs are counted likewise. A percentage is null where the mean size is within the margin. Agreement between methods doesn't show that they're right.", "quantities": [{"quantity": "the free-energy barrier at 25 °C, in kJ/mol, as the largest rise from the separate reactants, their complex or an intermediate", "methods_and_checks": ["Each cluster is a free molecule, whose name gives the bond that breaks after a dash, or as atoms 1 and 2 of its SMILES, and one step's rate isn't a film's etch rate. The functionals' values are def2-TZVPD single points by PySCF 2.15.1, in SMD water unless another continuum is named, on B3LYP-D4's structures, which a learned potential proposed, and with B3LYP-D4's vibrations. Any CCSD(T) is Psi4 1.11's DLPNO, with MP2's correction to the basis limit and ωB97M-V's solvation. The separate reactants are the cluster alone, and the etchant with its waters, each at 1 mol/L but for water, which is pure. Every method's barrier is along the path whose top is the lowest found by ωB97M-V, though it may start from a minimum beside that path, and every method's highest free energy is on that same path, which needn't be the lowest by the other methods. These calculations missed their check against measurements. ωB97M-V's barriers are 13 kJ/mol (17%) off on average for molecules in water, and order 49 of 53 clearly different pairs rightly, but its differences are about as far off as the measured ones are large. Against films' etch rates it's 27 kJ/mol (30%) off for Si, Ge and their compounds, and 44 (54%) too low for metals' oxides. It orders only 24 of 35 clear pairs of films rightly, and wrongly makes nitride faster than silica in dilute HF, and Ge slower than Si in H₂O₂.", "The etchant's parts start together, and the cost of bringing them together from a dilute bath is left out."], "members": [{"member": "Si(OH)₃–OSiH₃", "note": "Associative. Its zero leaves out the coming together of Cl⁻ and H₃O⁺ from a dilute bath, whose free energy is +22 kJ/mol by ωB97M-V at 1 mol/L, from three waters round each. Its record lists a doubt.", "ωB97M-V": 85.3, "PBE0-D3(BJ)": 93.4, "r²SCAN-D4": 94.2, "LC-ωPBE-D3(BJ)": 89.1, "CCSD(T)": 86.9, "ωB97M-V in C-PCM": 84.4}, {"member": "Si(OH)₃–OSi(OH)₃", "note": "Associative. Its zero leaves out the coming together of Cl⁻ and H₃O⁺ from a dilute bath, whose free energy is +22 kJ/mol by ωB97M-V at 1 mol/L, from three waters round each.", "ωB97M-V": 79.6, "PBE0-D3(BJ)": 92.5, "r²SCAN-D4": 92.8, "LC-ωPBE-D3(BJ)": 82.5, "ωB97M-V in C-PCM": 76.5}], "agreement": {"margin": 4.0, "all methods": {"on_each_member's_sign": {"agree": 2, "disagree": 0}, "on_each_pair's_order": {"agree": 0, "disagree": 0, "too_close_to_tell": 1}}, "PBE0-D3(BJ) against ωB97M-V": {"on_each_member's_sign": {"agree": 2, "disagree": 0}, "on_each_pair's_order": {"agree": 0, "disagree": 0, "too_close_to_tell": 1}, "mean_difference": 10.5, "mean_absolute_difference_as_percent_of_the_mean_size": 12.7, "mean_absolute_difference_in_changes_between_members_as_percent_of_their_mean_size": 84.2}, "r²SCAN-D4 against ωB97M-V": {"on_each_member's_sign": {"agree": 2, "disagree": 0}, "on_each_pair's_order": {"agree": 0, "disagree": 0, "too_close_to_tell": 1}, "mean_difference": 11.1, "mean_absolute_difference_as_percent_of_the_mean_size": 13.4, "mean_absolute_difference_in_changes_between_members_as_percent_of_their_mean_size": 75.4}, "LC-ωPBE-D3(BJ) against ωB97M-V": {"on_each_member's_sign": {"agree": 2, "disagree": 0}, "on_each_pair's_order": {"agree": 1, "disagree": 0}, "mean_difference": 3.35, "mean_absolute_difference_as_percent_of_the_mean_size": 4.1, "mean_absolute_difference_in_changes_between_members_as_percent_of_their_mean_size": 15.8}, "ωB97M-V in C-PCM against ωB97M-V": {"on_each_member's_sign": {"agree": 2, "disagree": 0}, "on_each_pair's_order": {"agree": 1, "disagree": 0}, "mean_difference": -2.0, "mean_absolute_difference_as_percent_of_the_mean_size": 2.4, "mean_absolute_difference_in_changes_between_members_as_percent_of_their_mean_size": 38.6}}}, {"quantity": "the path's highest free energy above the separate reactants at 25 °C, in kJ/mol", "methods_and_checks": ["Each cluster is a free molecule, whose name gives the bond that breaks after a dash, or as atoms 1 and 2 of its SMILES, and one step's rate isn't a film's etch rate. The functionals' values are def2-TZVPD single points by PySCF 2.15.1, in SMD water unless another continuum is named, on B3LYP-D4's structures, which a learned potential proposed, and with B3LYP-D4's vibrations. Any CCSD(T) is Psi4 1.11's DLPNO, with MP2's correction to the basis limit and ωB97M-V's solvation. The separate reactants are the cluster alone, and the etchant with its waters, each at 1 mol/L but for water, which is pure. Every method's barrier is along the path whose top is the lowest found by ωB97M-V, though it may start from a minimum beside that path, and every method's highest free energy is on that same path, which needn't be the lowest by the other methods. These calculations missed their check against measurements. ωB97M-V's barriers are 13 kJ/mol (17%) off on average for molecules in water, and order 49 of 53 clearly different pairs rightly, but its differences are about as far off as the measured ones are large. Against films' etch rates it's 27 kJ/mol (30%) off for Si, Ge and their compounds, and 44 (54%) too low for metals' oxides. It orders only 24 of 35 clear pairs of films rightly, and wrongly makes nitride faster than silica in dilute HF, and Ge slower than Si in H₂O₂.", "The etchant's parts start together, and the cost of bringing them together from a dilute bath is left out."], "members": [{"member": "Si(OH)₃–OSiH₃", "ωB97M-V": 85.3, "PBE0-D3(BJ)": 93.4, "r²SCAN-D4": 94.2, "LC-ωPBE-D3(BJ)": 89.1, "CCSD(T)": 86.9, "ωB97M-V in C-PCM": 84.4}, {"member": "Si(OH)₃–OSi(OH)₃", "ωB97M-V": 78.3, "PBE0-D3(BJ)": 84.0, "r²SCAN-D4": 85.4, "LC-ωPBE-D3(BJ)": 81.6, "ωB97M-V in C-PCM": 75.8}], "agreement": {"margin": 4.0, "all methods": {"on_each_member's_sign": {"agree": 2, "disagree": 0}, "on_each_pair's_order": {"agree": 1, "disagree": 0}}, "PBE0-D3(BJ) against ωB97M-V": {"on_each_member's_sign": {"agree": 2, "disagree": 0}, "on_each_pair's_order": {"agree": 1, "disagree": 0}, "mean_difference": 6.9, "mean_absolute_difference_as_percent_of_the_mean_size": 8.4, "mean_absolute_difference_in_changes_between_members_as_percent_of_their_mean_size": 34.3}, "r²SCAN-D4 against ωB97M-V": {"on_each_member's_sign": {"agree": 2, "disagree": 0}, "on_each_pair's_order": {"agree": 1, "disagree": 0}, "mean_difference": 8.0, "mean_absolute_difference_as_percent_of_the_mean_size": 9.8, "mean_absolute_difference_in_changes_between_members_as_percent_of_their_mean_size": 25.7}, "LC-ωPBE-D3(BJ) against ωB97M-V": {"on_each_member's_sign": {"agree": 2, "disagree": 0}, "on_each_pair's_order": {"agree": 1, "disagree": 0}, "mean_difference": 3.55, "mean_absolute_difference_as_percent_of_the_mean_size": 4.3, "mean_absolute_difference_in_changes_between_members_as_percent_of_their_mean_size": 7.1}, "ωB97M-V in C-PCM against ωB97M-V": {"on_each_member's_sign": {"agree": 2, "disagree": 0}, "on_each_pair's_order": {"agree": 1, "disagree": 0}, "mean_difference": -1.7, "mean_absolute_difference_as_percent_of_the_mean_size": 2.1, "mean_absolute_difference_in_changes_between_members_as_percent_of_their_mean_size": 22.9}}}, {"quantity": "the free energy of the whole reaction with the neutral reagent, between separate molecules with no explicit water at 25 °C, in kJ/mol", "methods_and_checks": ["Each cluster is a free molecule, whose name gives the bond that breaks after a dash, or as atoms 1 and 2 of its SMILES, and one step's rate isn't a film's etch rate. The functionals' values are def2-TZVPD single points by PySCF 2.15.1, in SMD water unless another continuum is named, on B3LYP-D4's structures, which a learned potential proposed, and with B3LYP-D4's vibrations. Any CCSD(T) is Psi4 1.11's DLPNO, with MP2's correction to the basis limit and ωB97M-V's solvation. The separate reactants are the cluster alone, and the etchant with its waters, each at 1 mol/L but for water, which is pure.", "Against eight measured equilibria, ωB97M-V's net reactions are 28 kJ/mol (109%) too favourable for the four in which HF replaces a borate's OH, and 6 (47%) off on average for the rest."], "members": [{"member": "Si(OH)₃–OSiH₃", "ωB97M-V": 14.4, "PBE0-D3(BJ)": 9.7, "r²SCAN-D4": 13.2, "LC-ωPBE-D3(BJ)": 14.6, "CCSD(T)": 17.4, "ωB97M-V in C-PCM": 20.6}, {"member": "Si(OH)₃–OSi(OH)₃", "ωB97M-V": 9.8, "PBE0-D3(BJ)": 4.8, "r²SCAN-D4": 8.6, "LC-ωPBE-D3(BJ)": 9.8, "CCSD(T)": 12.0, "ωB97M-V in C-PCM": 16.2}], "agreement": {"margin": 4.0, "all methods": {"on_each_member's_sign": {"agree": 2, "disagree": 0}, "on_each_pair's_order": {"agree": 1, "disagree": 0}}, "PBE0-D3(BJ) against ωB97M-V": {"on_each_member's_sign": {"agree": 2, "disagree": 0}, "on_each_pair's_order": {"agree": 1, "disagree": 0}, "mean_difference": -4.85, "mean_absolute_difference_as_percent_of_the_mean_size": 40.1, "mean_absolute_difference_in_changes_between_members_as_percent_of_their_mean_size": 6.5}, "r²SCAN-D4 against ωB97M-V": {"on_each_member's_sign": {"agree": 2, "disagree": 0}, "on_each_pair's_order": {"agree": 1, "disagree": 0}, "mean_difference": -1.2, "mean_absolute_difference_as_percent_of_the_mean_size": 9.9, "mean_absolute_difference_in_changes_between_members_as_percent_of_their_mean_size": 0.0}, "LC-ωPBE-D3(BJ) against ωB97M-V": {"on_each_member's_sign": {"agree": 2, "disagree": 0}, "on_each_pair's_order": {"agree": 1, "disagree": 0}, "mean_difference": 0.1, "mean_absolute_difference_as_percent_of_the_mean_size": 0.8, "mean_absolute_difference_in_changes_between_members_as_percent_of_their_mean_size": 4.3}, "CCSD(T) against ωB97M-V": {"on_each_member's_sign": {"agree": 2, "disagree": 0}, "on_each_pair's_order": {"agree": 1, "disagree": 0}, "mean_difference": 2.6, "mean_absolute_difference_as_percent_of_the_mean_size": 21.5, "mean_absolute_difference_in_changes_between_members_as_percent_of_their_mean_size": 17.4}, "ωB97M-V in C-PCM against ωB97M-V": {"on_each_member's_sign": {"agree": 2, "disagree": 0}, "on_each_pair's_order": {"agree": 1, "disagree": 0}, "mean_difference": 6.3, "mean_absolute_difference_as_percent_of_the_mean_size": 52.1, "mean_absolute_difference_in_changes_between_members_as_percent_of_their_mean_size": 4.3}}}]}